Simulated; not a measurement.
{"formula": "FeCoPd4", "space_group": "P4/mmm", "property": "magnetic moments under pressure", "method": {"name": "r²SCAN, from cells of slightly less and more volume with the shape and atoms relaxed, at 0 K", "program": "dft", "known_error": "In our tests of r²SCAN on three strongly magnetic metals, the net moment's fall with pressure was within 12% of the measured one in two of them, but three times too small in YFe₂, and in 29 crystals whose d ln m/d ln V was 1 or more, another meta-GGA found no magnetic order in half, and typically differed by a factor of two in the rest."}, "notes": ["The remaining notes are on the crystal's structure and ground state.", "r²SCAN puts the magnetic metals Cr, Fe and Co too low in energy beside many of their compounds, so one that has been made can seem unstable, most of all where that element is among its competing phases.", "r²SCAN can give a metal moments that are too large, or that the real one lacks, and can choose the wrong order."], "caution": "Some of these results are doubtful; see the notes after them.", "structure": {"cell": {"a": 2.724, "c": 11.3}, "sites": [["Fe", "1a", 0, 0, 0], ["Co", "1d", 0.5, 0.5, 0.5], ["Pd", "2g", 0, 0, 0.3427], ["Pd", "2h", 0.5, 0.5, 0.1591]], "relaxed_in": "r²SCAN", "starting_structure": "a calculated one from the Alexandria database"}, "values": {"log_moment_slope_with_log_volume": 0.08, "hydrostatic_bulk_modulus_GPa": 174}, "ground_state": {"method": "r²SCAN", "program": "dft", "energy_above_hull_meV_per_atom": 30, "magnetic_order": "ferromagnetic"}, "notes_on_the_results": {"notes": ["Those differ slightly, which adds to the error of any difference between the runs, and can by itself fail a check.", "With 2% less and more volume (steps of 0.02 in ln V), and the shape and atoms relaxed, in the same magnetic order, the pressure changes by +3.70 and −3.26 GPa, which is a bulk modulus of 174 GPa. Each 1% of volume changes a by 0.32% and c by 0.36%.", "The integral of the spin density's size, which is 1.21 μB per atom, changes by −0.19% when squeezed and by +0.13% when stretched, so d ln m/d ln V is 0.08. The net moment changes by −0.015 and +0.015 μB per formula unit."]}, "run_times": {"this_property": ["r²SCAN relaxation in a fixed cell, 5 runs (6 atoms, 972 k-points, spin-polarised): from 28 s (1 step) to 60 s (3 steps) on 16 vCPUs, summing to 3.6 min.", "r²SCAN relaxation in a fixed cell, 2 runs (6 atoms, 972 k-points, spin-polarised, 3 steps): 12 to 13 s each on 16 vCPUs (AMD EPYC).", "Together these used 65 vCPU-minutes."]}}